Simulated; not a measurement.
{"formula": "CaCrP2O7", "space_group": "P-1", "property": "band gap", "method": {"name": "HSE06, without phonons or spin–orbit coupling", "program": "dft", "known_error": "In our tests on 44 magnetic insulators of 3d metals, HSE06 missed the measured gap, mostly an edge of absorption, by 0.7 eV on average, and was usually too wide."}, "notes": ["Whether the gap is direct is judged in the zone of the magnetic cell, which is twice as large as the crystal's primitive cell and folds its bands.", "Excitations within a partly filled d shell can absorb light far below this gap.", "The remaining notes are on the crystal's structure and ground state.", "r²SCAN+U can choose the wrong magnetic order, or give one to a crystal that really has none."], "structure": {"cell": {"a": 6.239, "b": 6.467, "c": 7.06, "alpha": 82.68, "beta": 88.43, "gamma": 68.1}, "sites": [["Ca", "2i", 0.2151, 0.2638, 0.3826], ["Cr", "2i", 0.231, 0.8853, 0.8359], ["P", "2i", 0.2639, 0.7747, 0.374], ["P", "2i", 0.332, 0.3491, 0.8821], ["O", "2i", 0.103, 0.9881, 0.2536], ["O", "2i", 0.1459, 0.6206, 0.4586], ["O", "2i", 0.1639, 0.591, 0.8712], ["O", "2i", 0.2476, 0.1985, 0.7831], ["O", "2i", 0.3867, 0.8497, 0.5187], ["O", "2i", 0.4257, 0.2486, 0.0851], ["O", "2i", 0.4479, 0.6308, 0.2345]], "relaxed_in": "r²SCAN+U (U = 1 eV on Cr)", "starting_structure": "a measured one from the Crystallography Open Database"}, "values": {"band_gap_eV": 4.48, "gap_type": "indirect", "least_direct_gap_eV": 4.51, "sizes_of_the_largest_moments_within_atomic_spheres_μB": {"Cr": 3.13}}, "ground_state": {"method": "r²SCAN+U", "program": "dft", "energy_above_hull_meV_per_atom": 15, "band_gap_eV": 2.64, "magnetic_order": "antiferromagnetic"}, "run_times": {"this_property": ["HSE06 single point with band energies (44 atoms, 18 k-points, bands at 1 k-point, spin-polarised): 11 min on 32 vCPUs (Intel Xeon)."]}}